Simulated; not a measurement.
{"material": "amorphous C₅₃H₄₇ at 1.506 g/cm³", "family": "covalent amorphous films", "design": {"base": "C", "second": "H", "second_percent": 47, "third": null, "third_percent": 0, "fourth": null, "fourth_percent": 0, "packing": 65}, "nominal_atomic_percent": {"C": 53.0, "H": 47.0}, "method": "One cell of this glass, which learned potentials quenched from the melt and DFT then relaxed. One cell's values scatter about the glass's. Springs hindered gas molecules from forming while it was hot, and where there is Si they also hinder any O from bonding to C or H. The density is an input. So fast a quench leaves far more dangling bonds than a real film has, and the composition may really crystallise or unmix. VASP then calculated the cells in r²SCAN+rVV10 at one k-point, without spin. A cell counts as relaxed if no force is over 0.15 eV/Å. A learned potential proposes how the ions follow a strain or a field, and directions in which it slides are pinned. That can leave one cell's modulus a fifth too high. The moduli are Voigt's averages, an upper bound. Neighbours are counted within 0.4 Å of the sum of their covalent radii but not across four-membered rings, and their means are over the atoms other than hydrogen. The mean bond length averages each kind of bond's median, and leaves out bonds to hydrogen. The formation energy is from the elements' crystals and molecules, whose runs had their own cutoff and k-meshes, with no correction. The electrons' responses are plain r²SCAN's. The spectrum is of independent electrons on a finer mesh, with the empty bands raised by HSE06's shift. The index is at 633 nm, from ε∞ in a finite field, with that spectrum's dispersion. A defect's absorption can pull a cell's index below √ε∞.", "check_against_measurements": {"summary": "Against measurements on deposited films, at their measured densities, this method's mean error, and its root-mean-square error in a change, were: Young's modulus 15% high and 31% (9 cases, and 4 with no value); index 31% high and 76% (10 cases, and 7 with no value); dielectric constant κ 4% low and 23% (13 cases, and 1 with no value). Over amorphous materials of all sorts, they were 1% high and 2% for 50 bond lengths, and 1% high and 13% for 53 coordination numbers. The index did no better than predicting no change. No formation energy or thermal conductivity was compared.", "properties": {"Young's modulus": {"bar": "missed, with an error in a change of 31%, against a bar of 22% and 143% for predicting no change", "least_change_taken_as_resolved": "37%"}, "dielectric constant κ": {"bar": "missed, with an error in a change of 23%, against a bar of 15% and 40% for predicting no change", "least_change_taken_as_resolved": "27%"}, "mean bond length": {"bar": "missed, with an error in a change of 2.7% among films, against a bar of 2% and 22% for predicting no change", "least_change_taken_as_resolved": "4%"}, "mean coordination number": {"bar": "missed, with an error in a change of 13% (15% among films), against a bar of 10% and 69% for predicting no change", "least_change_taken_as_resolved": "17%"}}, "failed": {"refractive index": "an error in a change of 76%, against a bar of 3.5% and 18% for predicting no change"}}, "atoms_in_the_cell": {"C": 79, "H": 70}, "density_g_per_cm3": 1.506, "youngs_modulus_gpa": 50.887, "mean_coordination": 3.266, "mean_bond_length_angstrom": 1.434, "formation_energy_ev_per_atom": 0.042, "pressure_gpa": 2.325, "bulk_modulus_gpa": 43.487, "shear_modulus_gpa": 19.497, "failures": [], "structure_from_the_learned_potential": {"cubic_cell_side_angstrom": 10.397, "positions_angstrom": {"C": [[6.187, 9.1, 4.352], [4.559, 0.874, 5.882], [9.747, 1.323, 5.562], [8.616, 4.214, 7.616], [3.435, 5.495, 8.759], [7.712, 6.768, 8.698], [1.289, 7.484, 2.526], [7.593, 4.986, 6.975], [4.08, 5.326, 4.097], [0.106, 6.921, 0.634], [9.701, 2.107, 8.247], [3.407, 3.409, 10.011], [5.366, 10.313, 0.94], [9.176, 6.328, 8.905], [5.204, 9.691, 2.204], [7.167, 6.245, 7.376], [8.556, 3.134, 2.782], [3.972, 8.256, 3.823], [3.574, 0.4, 6.656], [5.526, 7.02, 5.507], [4.387, 1.706, 4.665], [3.304, 2.107, 2.482], [9.388, 4.855, 8.635], [10.069, 10.225, 2.148], [6.413, 7.176, 6.55], [0.305, 8.203, 6.079], [1.456, 7.794, 3.86], [3.304, 4.159, 8.76], [6.419, 0.883, 0.719], [7.192, 1.317, 1.862], [6.638, 1.364, 9.867], [2.856, 3.3, 2.079], [7.676, 8.293, 8.783], [7.105, 0.605, 3.054], [8.803, 2.188, 6.013], [5.803, 7.053, 10.385], [3.051, 3.937, 0.8], [0.458, 0.656, 10.39], [0.637, 2.024, 10.276], [9.863, 3.839, 2.756], [10.307, 4.168, 9.372], [6.164, 9.942, 3.23], [0.041, 7.165, 2.004], [7.978, 0.987, 4.159], [1.476, 7.159, 0.158], [2.31, 7.368, 1.442], [3.01, 3.356, 7.543], [8.16, 6.485, 0.656], [3.676, 10.311, 8.002], [8.178, 2.353, 1.748], [6.647, 4.747, 10.031], [10.23, 0.025, 3.524], [4.508, 9.989, 10.279], [2.762, 7.983, 4.434], [3.304, 8.479, 1.374], [4.131, 8.8, 2.467], [0.633, 4.766, 5.711], [7.674, 2.167, 5.028], [8.972, 2.869, 7.28], [6.86, 6.322, 2.773], [9.657, 0.69, 8.297], [0.242, 7.79, 4.647], [9.372, 6.614, 10.355], [7.031, 6.226, 10.064], [4.651, 0.135, 8.934], [5.866, 0.978, 8.671], [5.208, 8.151, 4.622], [3.521, 9.052, 0.147], [7.661, 3.336, 3.97], [0.711, 0.151, 1.327], [9.417, 7.411, 4.116], [0.003, 2.766, 9.28], [9.297, 0.618, 4.381], [9.261, 7.071, 2.745], [3.105, 1.535, 3.845], [3.17, 6.471, 7.675], [5.064, 5.617, 5.203], [10.177, 10.383, 9.354], [8.095, 6.652, 2.035]], "H": [[0.893, 5.012, 6.737], [2.259, 3.88, 2.775], [6.466, 5.359, 2.448], [2.258, 2.015, 4.346], [5.964, 5.065, 4.933], [6.702, 2.166, 5.513], [6.551, 0.466, 7.975], [1.298, 5.273, 5.017], [2.833, 7.848, 5.506], [6.077, 7.06, 2.63], [2.726, 4.965, 0.777], [6.632, 3.416, 3.612], [9.08, 10.131, 1.722], [4.109, 4.264, 3.886], [4.461, 2.755, 4.978], [3.796, 2.623, 7.394], [7.074, 9.144, 4.974], [4.746, 5.144, 6.135], [0.485, 4.668, 10.133], [10.037, 9.314, 9.413], [4.03, 7.118, 7.499], [3.751, 5.935, 9.69], [8.745, 2.419, 0.828], [8.063, 8.633, 9.741], [6.073, 8.006, 0.43], [7.438, 2.069, 9.706], [3.058, 5.595, 4.342], [4.336, 5.834, 3.171], [10.184, 4.043, 1.737], [5.153, 6.531, 0.687], [5.591, 1.891, 8.128], [2.558, 0.461, 6.275], [5.577, 0.739, 6.216], [3.618, 2.346, 9.933], [2.942, 3.957, 6.642], [6.596, 8.21, 6.804], [2.777, 9.817, 8.343], [6.008, 4.53, 9.177], [0.766, 7.423, 6.688], [7.933, 4.277, 4.444], [8.288, 8.732, 7.996], [2.351, 7.134, 7.971], [2.899, 0.464, 3.774], [2.082, 2.794, 7.654], [6.667, 8.685, 8.691], [10.012, 5.089, 5.518], [2.886, 6.015, 6.733], [8.564, 7.405, 4.784], [9.84, 4.771, 3.308], [2.955, 8.701, 9.709], [2.899, 6.466, 1.657], [0.702, 3.69, 5.575], [7.065, 6.275, 3.834], [5.234, 7.258, 9.482], [0.224, 3.201, 3.221], [9.106, 0.168, 7.531], [3.93, 1.537, 1.805], [1.662, 0.399, 1.781], [1.448, 8.059, 9.942], [7.136, 4.541, 6.112], [0.325, 1.185, 6.003], [5.229, 1.555, 3.997], [1.105, 2.552, 0.69], [1.848, 6.364, 9.918], [9.703, 8.386, 6.469], [7.522, 4.109, 9.992], [0.905, 9.105, 6.217], [9.843, 6.907, 8.259], [0.849, 0.021, 3.897], [6.09, 4.484, 0.533]]}}, "structure_relaxed_by_dft": {"cubic_cell_side_angstrom": 10.397, "positions_angstrom": {"C": [[6.143, 9.114, 4.409], [4.605, 0.911, 5.907], [9.795, 1.338, 5.513], [8.624, 4.227, 7.593], [3.399, 5.536, 8.762], [7.706, 6.759, 8.715], [1.258, 7.497, 2.546], [7.582, 4.969, 6.977], [3.967, 5.291, 4.236], [0.082, 6.915, 0.654], [9.728, 2.113, 8.202], [3.466, 3.453, 10.006], [5.378, 10.281, 0.955], [9.172, 6.326, 8.914], [5.199, 9.664, 2.223], [7.151, 6.251, 7.381], [8.599, 3.124, 2.724], [3.95, 8.228, 3.836], [3.609, 0.404, 6.658], [5.473, 7.024, 5.536], [4.448, 1.721, 4.674], [3.354, 2.156, 2.501], [9.409, 4.861, 8.617], [10.11, 10.153, 2.109], [6.376, 7.167, 6.608], [0.26, 8.27, 6.088], [1.422, 7.808, 3.88], [3.327, 4.193, 8.754], [6.45, 0.837, 0.734], [7.224, 1.261, 1.88], [6.68, 1.319, 9.883], [2.893, 3.343, 2.08], [7.647, 8.284, 8.816], [7.11, 0.567, 3.073], [8.849, 2.206, 5.971], [5.76, 6.987, 10.37], [3.035, 3.963, 0.783], [0.481, 0.654, 10.351], [0.723, 2.022, 10.197], [9.9, 3.848, 2.672], [10.363, 4.181, 9.314], [6.148, 9.917, 3.27], [0.005, 7.184, 2.022], [7.987, 0.928, 4.182], [1.454, 7.153, 0.178], [2.291, 7.358, 1.463], [3.101, 3.383, 7.521], [8.135, 6.477, 0.67], [3.692, 10.319, 8.004], [8.255, 2.27, 1.743], [6.689, 4.696, 10.036], [10.263, 0.022, 3.467], [4.507, 9.98, 10.293], [2.735, 7.979, 4.455], [3.283, 8.477, 1.387], [4.114, 8.785, 2.482], [0.605, 4.761, 5.61], [7.707, 2.158, 5.005], [9.009, 2.884, 7.236], [6.8, 6.341, 2.773], [9.622, 0.694, 8.288], [0.198, 7.835, 4.658], [9.354, 6.593, 10.373], [7.018, 6.194, 10.062], [4.671, 0.118, 8.943], [5.917, 0.921, 8.677], [5.171, 8.126, 4.654], [3.505, 9.056, 0.158], [7.702, 3.314, 3.915], [0.736, 0.179, 1.277], [9.369, 7.45, 4.128], [0.064, 2.77, 9.227], [9.316, 0.598, 4.358], [9.215, 7.093, 2.761], [3.145, 1.606, 3.877], [3.097, 6.507, 7.684], [5.015, 5.611, 5.27], [10.113, 10.393, 9.36], [8.052, 6.658, 2.044]], "H": [[0.851, 5.08, 6.621], [2.29, 3.921, 2.778], [6.417, 5.362, 2.471], [2.321, 2.125, 4.384], [5.912, 5.078, 4.94], [6.742, 2.209, 5.512], [6.604, 0.376, 8.003], [1.182, 5.321, 4.879], [2.805, 7.84, 5.53], [6.015, 7.072, 2.585], [2.581, 4.944, 0.727], [6.668, 3.368, 3.556], [9.139, 9.914, 1.687], [3.91, 4.212, 4.129], [4.593, 2.772, 4.969], [3.988, 2.782, 7.317], [7.003, 9.177, 5.068], [4.766, 5.144, 6.231], [0.56, 4.686, 10.064], [9.915, 9.333, 9.464], [3.949, 7.168, 7.486], [3.699, 5.98, 9.699], [8.858, 2.253, 0.839], [8.036, 8.625, 9.775], [5.998, 7.938, 0.444], [7.485, 2.023, 9.718], [2.977, 5.654, 4.494], [4.219, 5.695, 3.254], [10.234, 3.991, 1.642], [5.104, 6.433, 0.646], [5.662, 1.821, 8.088], [2.598, 0.44, 6.248], [5.624, 0.808, 6.257], [3.801, 2.417, 9.946], [2.902, 3.998, 6.645], [6.485, 8.199, 6.918], [2.778, 9.837, 8.341], [6.051, 4.45, 9.183], [0.767, 7.521, 6.704], [7.944, 4.26, 4.402], [8.236, 8.744, 8.021], [2.277, 7.166, 7.994], [2.888, 0.54, 3.82], [2.274, 2.677, 7.647], [6.627, 8.659, 8.744], [9.947, 4.945, 5.427], [2.804, 6.037, 6.749], [8.509, 7.46, 4.794], [9.868, 4.813, 3.17], [2.947, 8.695, 9.712], [2.878, 6.45, 1.681], [0.811, 3.696, 5.511], [6.988, 6.324, 3.84], [5.212, 7.196, 9.452], [0.261, 3.243, 3.186], [9.046, 0.175, 7.532], [3.978, 1.559, 1.839], [1.633, 0.562, 1.758], [1.43, 8.059, 9.963], [7.104, 4.506, 6.129], [0.389, 1.216, 5.935], [5.274, 1.521, 3.992], [1.248, 2.533, 0.59], [1.824, 6.356, 9.934], [9.652, 8.414, 6.488], [7.587, 4.085, 9.999], [0.817, 9.206, 6.207], [9.845, 6.931, 8.289], [0.893, 0.138, 3.801], [6.145, 4.419, 0.546]]}}, "run_times": ["melt and quenches on learned NEPs in LAMMPS, and an anneal on PET-MAD-S 1.6, 6 runs (149 atoms): 5,013 to 8,362 s each on 4 vCPUs (AMD EPYC, Intel Xeon).", "r²SCAN+rVV10 relaxation in VASP, 3 runs (149 atoms): 432 to 6,500 s each on 16 vCPUs (AMD EPYC, Intel Xeon).", "a step, with no result, 2 runs: 416 to 746 s each on 16 vCPUs (AMD EPYC).", "r²SCAN+rVV10 elastic constants in VASP, 3 runs (149 atoms): 677 to 5,447 s each on 16 vCPUs (AMD EPYC, Intel Xeon).", "HSE06 levels in VASP, 2 runs (149 atoms): 464 to 557 s each on 16 vCPUs (AMD EPYC).", "r²SCAN optical spectrum in VASP, 2 runs (149 atoms): 555 to 1,756 s each on 16 vCPUs (AMD EPYC)."]}